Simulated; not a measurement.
{"film": "amorphous In–Ga–Zn oxide (In:Ga:Zn = 3:1:1)", "defect": "one H in an oxygen vacancy", "method": "Plane-wave PAW DFT in VASP 6.6.1, with the potentials In_d, Ga_d_GW, Zn, O and H, at 450 eV, in a periodic amorphous cell of about 72 metal atoms, made self-consistent at the one k-point (¼, ¼, ¼). Each run begins with a rough one in PBEsol, which in a charged cell gives a BRMIX warning, as it starts from neutral atoms. Every run is a single point at a structure that r²SCAN relaxed in our DFT code, in a cell that a learned potential had quenched. A defect's structure is a minimum from a search about one site. It needn't be the lowest there, nor its charge the stable one. The cell has one defect for about 100 O, and a uniform background cancels any charge. Its O are matched to the perfect film's by the least movement, which also names any vacant site, and a distance from the defect is from the nearest of that site and its H. r²SCAN and LAK are meta-GGAs, and HSE06 is a screened hybrid. A quadrupole coupling, as NMR sees it, is C_Q = eQV_zz/h, where V_zz is the largest principal value in size of the electric field gradient at the nucleus, with the atoms at rest and no spin. η is that tensor's asymmetry, from 0 to 1, and near 1 the sign of C_Q means little. Q is 2.85783 for ²H, −25.58 for ¹⁷O, 772 for ¹¹⁵In, 107 for ⁷¹Ga and 122 for ⁶⁷Zn, in mb (Pyykkö, Mol. Phys. 116, 1328, 2018), the last good to 8%. The cores are frozen, so their polarisation is left out. The atoms described are any H, any hydroxyl's O, the nearest metal to any H on metal and, where electrons are trapped, the nearby metal or pair of metals whose spheres gain most s electrons in r²SCAN. Beside an H, those must also match the metals that hold the electrons in our DFT code. If that leaves no O or no metal, the most changed one is added, which is that within 4 Å whose 1s level the defect moves most, up or down. In, Ga and Zn count as bonded to O within 2.65, 2.35 and 2.5 Å, and to H within 2.45, 2.2 and 2.25, and H to O within 1.3.", "film's_making": "The film is modelled by 8 cubic, periodic and stoichiometric cells of 168 atoms, with no surface and no hydrogen of their own. A learned potential cooled each from a melt, at 10 K/ps from 1,900 to 700 K, at no pressure. r²SCAN relaxed the cells to zero pressure, though a cube keeps a shear stress of about 1 GPa, and aged them: it put a vacancy (neutral, and +2) or a proton at each O, or a hydride beside each metal atom, relaxed, undid that and relaxed again, and kept any form that was over 0.04 eV lower with no O–O or metal–metal bond. A wider search can still find lower ones. A sputtered or ALD film isn't made so, and its structure may differ.", "known_errors": "Against PySCF's r²SCAN with all electrons in 11 small molecules, the gradients at In, Ga and Zn were on average 10 to 12% too small with the usual potentials, and 2 to 4% with semicore ones, which free the next s and p shells. With either they were about 4% too small at O, and 3% too large at H. In four cells of amorphous InGaZnO₄, semicore potentials raised In's by 10%, Ga's by 9% and Zn's by 4%. No value here is corrected for that. In five defects' cells with the usual potentials, a cutoff of 600 eV or four k-points moved an element's in r²SCAN by under 1% on average. No larger cell was tried, and no second code has repeated a film.", "lab_check": "Against seven measured couplings of Zn, Ga and O in crystalline oxides and hydroxides, r²SCAN's median miss was 20%, which misses our bar of 15%, LAK's 20% and HSE06's 18%. r²SCAN's were 20 to 26% too small at three Ga, 43% at the one Zn, and up to 17% too large at three O. With semicore potentials, which we tried afterwards, its median miss was 18%. We found none at In or H, or in a film.", "series": "Quadrupole couplings: single H atoms in oxygen vacancies in amorphous In–Ga–Zn oxide (In:Ga:Zn = 3:1:1)", "cell": {"name": "cell 3, site 118", "atoms_with_no_defect": "In42 Ga14 Zn14 O98", "side_Å": 13.0, "film's_density_g/cm³": 6.27}, "charge": "+1", "hydrogen_is": "H on metal", "metals_about_the_vacant_site_in_the_perfect_film": "In2Zn2", "atoms_within_4_Å_of_the_defect_or_described_below,_by_their_numbers_in_this_cell,_xyz_in_Å": "the vacant site: 0.17 -0.27 -0.07; H 167: 0.00 0.00 0.00; Zn 59: 1.52 0.07 1.06; In 22: -1.94 0.19 -0.30; Zn 65: -0.59 -1.85 1.83; O 156: -0.29 -2.82 0.08; O 87: -1.78 1.94 0.98; O 83: 0.87 2.67 -0.52; O 121: 0.98 -0.98 2.63; O 114: 2.69 -1.68 0.44; O 147: -2.25 -0.71 1.76; O 138: 1.10 1.84 2.06; Ga 42: -0.12 2.79 1.11; O 130: -2.19 -1.31 -1.67; In 41: 2.08 -2.24 -1.55; Ga 46: -1.04 -2.74 -1.59; O 129: 0.34 -2.09 -2.71; O 92: 3.28 0.98 0.60; Ga 43: 0.50 2.48 -2.34; O 149: 1.34 1.04 -3.07; O 80: -1.28 2.12 -2.53; Ga 45: 2.68 2.58 -0.07; O 101: 3.43 -0.71 -2.10", "about_this_form": ["The perfect film here is a lower form of the cell, to which the search for this defect led."], "nuclei": [{"nucleus": "²H of atom 167", "is": "an H on metal", "neighbours_(and_how_many_O_each_metal_has)": "Zn at 1.86 Å (4 O), In at 1.97 Å (4 O); nearest O at 2.81 and 2.84 Å", "C_Q_MHz": {"r²SCAN": 0.046, "LAK": 0.047, "HSE06": 0.049}, "η": {"r²SCAN": 0.07, "LAK": 0.07, "HSE06": 0.07}}, {"nucleus": "¹⁷O of atom 121", "is": "the most changed O within 4 Å", "neighbours_(and_how_many_O_each_metal_has)": "Zn at 1.95 Å (4 O), Zn at 1.96 Å (4 O), Zn at 1.97 Å (4 O), In at 2.11 Å (6 O)", "from_the_defect_Å": 2.91, "in_the_perfect_film": "Zn at 1.92 Å (4 O), Zn at 1.97 Å (5 O), Zn at 1.98 Å (5 O), In at 2.13 Å (6 O)", "moved_from_there_Å": 0.1, "in_the_perfect_film_in_r²SCAN": {"C_Q_MHz": 2.1, "η": 0.18}, "C_Q_MHz": {"r²SCAN": 2.91, "LAK": 2.78, "HSE06": 3.01}, "η": {"r²SCAN": 0.28, "LAK": 0.27, "HSE06": 0.31}}, {"nucleus": "⁶⁷Zn of atom 59", "is": "the nearest metal to an H on metal", "neighbours": "O at 1.97, 2.03, 2.07 and 2.19 Å; H at 1.86 Å; nearest metal Zn at 2.96 Å", "from_the_defect_Å": 1.79, "in_the_perfect_film": "O at 1.96, 1.97, 1.99, 2.01 and 2.41 Å; nearest metal Zn at 2.88 Å", "moved_from_there_Å": 0.28, "in_the_perfect_film_in_r²SCAN": {"C_Q_MHz": 12.3, "η": 0.91}, "C_Q_MHz": {"r²SCAN": 16.8, "LAK": 16.9, "HSE06": 16.7}, "η": {"r²SCAN": 0.68, "LAK": 0.7, "HSE06": 0.71}}], "other_atoms_within_4_Å": {"columns": "the atom (and its neighbours), its distance from the defect in Å, C_Q in MHz in the perfect film in r²SCAN, the same here in r²SCAN, LAK and HSE06, and η here in r²SCAN", "rows": ["In 22 (4 O and 1 H, was 5 O) 1.97 379 376 371 395 0.31", "Zn 65 (4 O, was 5 O) 2.58 11.3 10.9 11.1 11.2 0.34", "O 156 (InGaZn, was In2GaZn) 2.60 -4.31 4.95 4.66 5.13 0.78", "O 87 (In3Ga) 2.81 2.10 2.04 1.96 2.10 0.76", "O 83 (Ga3) 2.85 6.24 6.05 5.63 6.22 0.13", "O 114 (In4Zn) 2.93 -1.98 2.52 2.41 2.55 0.89", "O 147 (In2GaZn) 2.94 2.01 1.78 1.60 1.93 0.74", "O 138 (InGaZn) 2.97 4.21 4.37 4.07 4.55 0.71", "Ga 42 (4 O) 3.00 15.1 -17.5 -17.4 -18.3 0.76", "O 130 (InGaZn) 3.04 4.66 5.10 4.69 5.29 0.37", "In 41 (5 O, was 6 O) 3.11 -159 257 254 270 0.17", "Ga 46 (4 O) 3.14 11.4 8.8 8.9 9.4 0.35", "O 129 (In2GaZn) 3.21 2.48 2.93 2.72 3.08 0.03", "O 92 (In2GaZn) 3.42 -2.55 -2.43 -2.33 -2.55 0.69", "Ga 43 (4 O) 3.44 13.1 9.7 9.7 10.2 0.45", "O 149 (Ga2Zn) 3.48 5.23 4.95 4.48 5.17 0.23", "O 80 (InGaZn) 3.54 -2.61 -2.74 -2.61 -2.89 0.62", "Ga 45 (4 O) 3.72 23.5 25.6 25.7 26.5 0.74", "O 101 (In2Ga) 3.87 4.41 3.22 2.96 3.40 0.65"]}, "run_times": ["r²SCAN ground state, with core levels and field gradients, in VASP, 2 runs (168 atoms): 845 to 854 s each on 16 vCPUs (AMD EPYC).", "LAK ground state, with core levels and field gradients, in VASP (168 atoms): 839 s on 16 vCPUs (AMD EPYC).", "HSE06 ground state, with core levels and field gradients, in VASP (168 atoms): 2,511 s on 16 vCPUs (Intel Xeon)."]}